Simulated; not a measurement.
{"formula": "CoPdGe4", "space_group": "R-3m", "property": "plasma frequency and Fermi velocity", "method": {"name": "r²SCAN", "program": "The DFT code and BoltzTraP2 26.3.1", "known_error": "In our tests on 28 metals, its plasma frequencies missed the measured ones by 13% in the median and were mostly too high, most of all in the magnets Fe and FeSn, at 1.7 and 2.6 times the measured."}, "notes": ["BoltzTraP2 interpolated the bands from 598 irreducible k-points. The sums over the Fermi surface are at 300 K, without spin–orbit coupling. The plasma frequency is Drude's, unscreened. All electrons are taken to have one mean free path λ, which isn't calculated. Correlations that make electrons heavier are left out.", "The remaining notes are on the crystal's structure and ground state.", "r²SCAN puts the magnetic metals Cr, Fe and Co too low in energy beside many of their compounds, so one that has been made can seem unstable, most of all where that element is among its competing phases."], "structure": {"cell": {"a": 3.976, "c": 21.409}, "sites": [["Co", "3a", 0, 0, 0], ["Pd", "3b", 0, 0, 0.5], ["Ge", "6c", 0, 0, 0.1122], ["Ge", "6c", 0, 0, 0.3731]], "relaxed_in": "r²SCAN", "starting_structure": "a guess, made by putting other elements into a known structure and scaling its cell"}, "values": {"plasma_frequency_eV": 4.65, "rms_fermi_velocity_1e5_m_per_s": 6.51, "resistivity_times_mean_free_path_1e-16_ohm_m2": 16.4, "lowest_plasma_frequency_eV": 3.8, "highest_plasma_frequency_eV": 5.03, "resistivity_times_mean_free_path_along_best_axis_1e-16_ohm_m2": 14.7, "resistivity_times_mean_free_path_along_worst_axis_1e-16_ohm_m2": 21.2}, "ground_state": {"method": "r²SCAN", "program": "dft", "energy_above_hull_meV_per_atom": 101, "magnetic_order": "none"}, "notes_on_the_results": {"notes": ["The plasma frequency is 5.03 eV in the ab plane and 3.80 along c, with a root mean square of 4.65. On their own k-mesh, these sums have 0.32 states per eV and atom at the Fermi level.", "The resistivity times λ is 14.7 × 10⁻¹⁶ Ω m² in the ab plane and 21.2 along c, with a harmonic mean of 16.4."]}, "run_times": {"this_property": ["r²SCAN single point with band energies, 4 runs (6 atoms, 500 k-points): from 15 s (bands at 98 k-points) to 24 s (bands at 320 k-points) on 4 vCPUs (AMD EPYC), summing to 77 s.", "r²SCAN single point with band energies (6 atoms, 500 k-points, bands at 598 k-points): 9 s on 16 vCPUs (AMD EPYC).", "BoltzTraP2, band interpolation and Boltzmann transport, 3 runs (6 atoms, 5 bands): from 9 s (98 irreducible k-points) to 12 s (598 irreducible k-points) on 4 vCPUs (AMD EPYC), summing to 32 s.", "Together these used 9.7 vCPU-minutes."]}}